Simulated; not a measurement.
{"formula": "Nb3Se4S2", "space_group": "P3m1", "property": "a calculation that gave no result", "of": {"calculation": "magnetocrystalline anisotropy", "settings": {"functional": "r2SCAN", "self-consistent": false}}, "method": {"name": "magnetocrystalline anisotropy, for the crystal as relaxed in r²SCAN+rVV10", "program": "dft"}, "notes": ["The remaining notes are on the crystal's structure and ground state.", "r²SCAN+rVV10 can give a metal moments that are too large, or that the real one lacks, and can choose the wrong order."], "caution": "The crystal's structure or ground state is in some doubt; see the notes after the results.", "structure": {"cell": {"a": 3.426, "c": 19.647}, "sites": [["Nb", "1a", 0, 0, 0], ["Nb", "1a", 0, 0, 0.3461], ["Nb", "1b", "1/3", "2/3", 0.6673], ["Se", "1a", 0, 0, 0.5817], ["Se", "1a", 0, 0, 0.753], ["Se", "1b", "1/3", "2/3", 0.0856], ["Se", "1b", "1/3", "2/3", 0.9142], ["S", "1b", "1/3", "2/3", 0.2682], ["S", "1b", "1/3", "2/3", 0.4241]], "relaxed_in": "r²SCAN+rVV10", "starting_structure": "a calculated one from the Alexandria database"}, "ground_state": {"method": "r²SCAN+rVV10", "program": "dft", "energy_above_hull_meV_per_atom": 26, "magnetic_order": "ferromagnetic", "kind_of_order_is_decided_in_this_method": false}, "notes_on_the_results": {"notes": ["The anisotropy is not settled, since the spins' response to spin–orbit coupling could not be solved.", "The remaining notes are on the crystal's structure and ground state.", "The magnetic order is undecided, since the lowest states are too close to rank with confidence."]}, "run_times": {"this_calculation": ["r²SCAN single point with force-theorem magnetic anisotropy, stopped by an error (9 atoms, 242 k-points, spin-polarised): 32 s on 16 vCPUs (AMD EPYC)."]}}